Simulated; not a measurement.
{"formula": "Cs2RbMgCl5", "space_group": "Immm", "property": "band gap", "method": {"name": "HSE06, without phonons or spin–orbit coupling, but for the values that name the coupling", "program": "dft"}, "values": {"band_gap_eV": 5.81, "gap_type": "direct", "valence_top_at": "Γ", "conduction_bottom_at": "Γ", "least_direct_gap_eV": 5.81, "band_gap_with_spin_orbit_eV": 5.8}, "structure": {"cell": {"a": 4.927, "b": 7.357, "c": 16.014}, "sites": [["Cs", "4i", 0, 0, 0.2891], ["Rb", "2b", 0, 0.5, 0.5], ["Mg", "2d", 0.5, 0, 0.5], ["Cl", "2c", 0.5, 0.5, 0], ["Cl", "8l", 0, 0.255, 0.1109]], "relaxed_in": "r²SCAN+rVV10", "starting_structure": "a calculated one from the Alexandria database"}, "ground_state": {"method": "r²SCAN+rVV10", "program": "dft", "energy_above_hull_meV_per_atom": 40, "band_gap_eV": 4.98, "magnetic_order": "none"}, "notes_on_the_results": {"notes": ["The gap with spin–orbit coupling is HSE06's, less the 0.01 eV that the coupling takes from the gap in r²SCAN on this structure."], "on_the_method": {"known_error": "In our tests on ten ionic halides to which it gave 4 to 6 eV, HSE06 was 1.1 to 2.6 eV narrower than the measured band gap."}}, "run_times": {"this_property": ["HSE06 single point with band energies (9 atoms, 32 k-points, bands at 3 k-points): 21 s on 16 vCPUs (Intel Xeon).", "r²SCAN single point, 2 runs (9 atoms): 4 s (45 k-points) and 15 s (135 k-points) on 4 vCPUs (Intel Xeon).", "r²SCAN single point with band energies, 2 runs (9 atoms, 45 k-points): 8 s (bands at 4 k-points) and 19 s (bands at 60 k-points) on 4 vCPUs (Intel Xeon).", "r²SCAN+SOC single point with band energies (9 atoms, 45 k-points, with a search for the band edges over many further k-points): 9 s on 16 vCPUs (Intel Xeon).", "Together these used 11 vCPU-minutes.", "Of these, the runs added for a study of the band edges with spin–orbit coupling (methods run: r²SCAN, r²SCAN+SOC) used 5.5 vCPU-minutes.", "A calculation may also rest on runs that weren't added for it."]}}